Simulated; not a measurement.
{"formula": "Cs2Cu2F7", "space_group": "C2/m", "property": "refractive index and optical absorption", "method": {"name": "r²SCAN by independent particles, moved to HSE06's gap, without excitons, local fields, phonons or spin–orbit coupling", "program": "dft", "known_error": "We have no test on magnets, and in our tests on 54 other crystals with direct gaps over 1.2 eV, it missed the refractive index measured below the gap by 3% on average."}, "notes": ["In a magnet one shift for all transitions is crude, and those within an ion's own shell, which colour many such crystals, are missing.", "The onsets share the error of HSE06's gap. In our tests on 44 magnetic insulators of 3d metals, HSE06 missed the measured gap, mostly an edge of absorption, by 0.7 eV on average, and was usually too wide.", "The remaining notes are on the crystal's structure and ground state.", "r²SCAN can choose the wrong magnetic order, or give one to a crystal that really has none."], "caution": "Some of these results are doubtful; see the notes after them.", "values": {"refractive_index_at_long_wavelengths": 2.12, "electronic_permittivity": 4.88, "refractive_index_at_589_nm": 1.17, "refractive_index_at_589_nm_by_polarisation": {"perpendicular to the bc plane": 0.13, "along c": 1.54, "along b": 1.85}, "birefringence_at_long_wavelengths": 1.443, "birefringence_at_589_nm": 1.722, "abbe_number": null, "onset_of_direct_absorption_at_1_per_μm_eV": 1.13, "onset_above_band_gap_eV": 0.0, "onset_of_direct_absorption_at_10_per_μm_eV": 1.15, "direct_absorption_at_589_nm_per_μm": 7.6, "efficiency_of_an_ideal_solar_cell_0.5_μm_thick_by_direct_absorption_percent": 32.8}, "structure": {"cell": {"a": 6.357, "b": 13.409, "c": 4.837, "beta": 114.06}, "sites": [["Cs", "4g", 0, 0.1706, 0], ["Cu", "4i", 0.3252, 0, 0.6646], ["F", "2c", 0, 0, 0.5], ["F", "4i", 0.3547, 0, 0.177], ["F", "8j", 0.184, 0.3662, 0.3376]], "relaxed_in": "r²SCAN", "starting_structure": "a calculated one from the Alexandria database"}, "ground_state": {"method": "r²SCAN", "program": "dft", "energy_above_hull_meV_per_atom": 70, "magnetic_order": "antiferromagnetic", "kind_of_order_is_decided_in_this_method": false}, "notes_on_the_results": {"notes": ["Every transition is moved up by 0.43 eV, which makes the least direct gap 1.13 eV, as in HSE06. That is also its band gap.", "The transition across r²SCAN's least direct gap is weak: its Kane energy 2|p|²/m is 0.19 eV, as a mean over polarisations. No transition at that point up to 3.0 eV higher has a mean Kane energy of 1 eV. But absorption is strong just above that gap, so the transition across the least direct gap doesn't describe the edge.", "The polarisations' onsets lie close together: their spread, from where one reaches 1 per μm to where all do, is 0.08 eV.", "Up to 8 eV, the mean ε₂, smoothed by 0.1 eV, has 7 peaks, of which the lowest in energy and the most prominent are 13 at 1.2 eV, 0.56 at 3.5 eV, 2.1 at 4.3 eV and 3.1 at 5.3 eV.", "Light of 589 nm lies above the direct gap, so the index there is the real part of a complex one, which we haven't tested and which can change fast with the wavelength. The mean index rises by 0.2404 from 656 to 486 nm, for an Abbe number of 0.7, which doesn't count, since the crystal absorbs at or near those wavelengths.", "The mean indices, the absorption, its onsets and the efficiency are from n and k averaged over the three principal polarisations, whose permittivities are the eigenvalues of the complex tensor. The electronic permittivity is the mean of those eigenvalues in the static limit, and so needn't be the mean index squared. At 589 nm the three polarisations have indices of 0.13, 1.54 and 1.85, and coefficients 4πk/λ of 21, 2.0 and 0.19 per μm. Where the polarisations differ much, a real film or powder can be far from their mean, depending on its grains' size and orientation. For the first polarisation, ε₁ is negative, and a flat face would reflect 77% of the light, so the coefficient says how fast light dies away inside the crystal, and not how much of a beam is absorbed. Strong transitions at lower photon energies push at least one polarisation's ε₁ near or below zero there. Local fields and those transitions' lifetimes would move and weaken that resonance, so the values at this wavelength are only rough.", "Sunlight (AM1.5G) offers 43.2 mA/cm² above the band gap of 1.13 eV, of which a film 500 nm thick on a mirror, with no reflection at its front, absorbs 42.3. With only the radiative loss of a perfect absorber with that gap, a film's efficiency would be 32.8%.", "At photon energies where a polarisation has a negative ε₁ and an ε₂ under 0.05, it reflects light and hardly absorbs it, so its k counts as zero in the absorption, the onsets and the efficiency. Part of the solar current comes from photon energies at which a polarisation has a negative ε₁, and a flat face would reflect over 90% of its light. Leaving those k out would lower the efficiency from 32.8 to 28.4%.", "The remaining notes are on the crystal's structure and ground state.", "The magnetic order is undecided, since the lowest states are too close to rank with confidence.", "The gap depends on the order: in r²SCAN and on the same k-points, another state, with a net moment of 1.0 μB per formula unit, has a gap that is 0.18 eV narrower.", "Without a U, the gap in r²SCAN of a compound with moments on an open d shell can be several times too narrow."]}, "run_times": {"this_property": ["HSE06 single point with band energies, 2 runs (22 atoms, 24 k-points, bands at 8 k-points, spin-polarised): 92 s to 2.2 min each on 16 vCPUs (Intel Xeon).", "PBEsol+U single point, 2 runs (22 atoms, 8 k-points, spin-polarised): 7 to 18 s each on 4 vCPUs (Intel Xeon).", "PBEsol+U search for the lowest filling of the orbitals (22 atoms, 8 k-points, spin-polarised, light settings): 2.0 min on 4 vCPUs (Intel Xeon).", "r²SCAN single point with independent-particle optics (22 atoms, 120 k-points, 60-point k-mesh for the optics, 181 bands, k·p interpolation between the k-points, spin-polarised): 70 s on 16 vCPUs (Intel Xeon).", "r²SCAN single point with independent-particle optics (22 atoms, 120 k-points, 1 k-point for the optics, 30 empty bands, spin-polarised): 89 s on 16 vCPUs (Intel Xeon).", "Together these used 1.9 vCPU-hours."]}}